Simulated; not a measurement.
{"formula": "CoTi3S6", "space_group": "P-31c", "property": "relaxed structure and formation energy", "method": {"name": "r²SCAN", "program": "dft", "known_error": "On magnetic metals in our tests, it missed measured formation enthalpies by 0.08 eV per atom and volumes by 2% on average. Its competing phases and elements may have used any of our builds. Put on one zero, their energies agreed within 0.13 meV per atom in nine of ten, but about one magnetic run in fifty ended in another state."}, "notes": ["A learned potential took the relaxation's first steps, and DFT finished it. No distortion of lower symmetry was looked for, except any that an order of spins or orbitals brings, so the crystal may be unstable against one.", "The hull is built from a list of measured and predicted phases of these elements, in the same method. Most of those were relaxed by a learned potential and then loosely by DFT, which in a few left the potential's cell as it was.", "In our tests the cohesive energies of 22 transition metals missed by 0.4 eV per atom on average, and a compound carries its elements' errors in proportion.", "The states at the Fermi level are averaged over about 0.1 eV.", "A label such as Ti1 counts that element's sites, in the structure's order.", "Without a U, r²SCAN can turn an insulating sulfide or selenide with moments into a metal, as r²SCAN did GaV₄S₈ in our tests, though most such metals had no gap in HSE06 either.", "r²SCAN can give a metal moments that are too large, or that the real one lacks, and can choose the wrong order."], "caution": "Some of these results are doubtful; see the notes after them.", "structure": {"cell": {"a": 5.902, "c": 11.38}, "sites": [["Co", "2c", "1/3", "2/3", 0.25], ["Ti", "2b", 0, 0, 0], ["Ti", "4f", "1/3", "2/3", 0.5034], ["S", "12i", 0.0038, 0.3351, 0.1262]], "relaxed_in": "r²SCAN", "before_relaxation": {"source": "a calculated one from the Open Quantum Materials Database", "space_group": "P-31c", "cell": {"a": 5.819, "c": 11.176}, "sites": [["Co", "2c", "1/3", "2/3", 0.25], ["Ti", "2b", 0, 0, 0], ["Ti", "4f", "1/3", "2/3", 0.5049], ["S", "12i", 0.0057, 0.3367, 0.1312]]}}, "values": {"formation_energy_eV_per_atom": -1.406, "energy_above_hull_meV_per_atom": 0, "cohesive_energy_eV_per_atom": 5.06, "band_gap_eV": 0.0, "states_at_fermi_level_per_eV_per_atom": 0.38, "unenhanced_sommerfeld_coefficient_mJ_per_K2_per_mol_of_atoms": 0.9, "density_g_per_cm3": 3.82, "volume_Å3_per_atom": 17.16, "magnetic_order": "antiferromagnetic", "kind_of_order_is_decided_in_this_method": false, "net_moment_μB_per_formula_unit": 0.0, "dimensions_of_bonding": 3, "is_polar": false, "nearest_neighbours_Å": {"Co–S": 2.41, "Ti–S": 2.43}, "neighbours": {"Co": "6 S at 2.41 Å and 2 Ti at 2.88 Å [CoS₆ octahedron]", "Ti1": "6 S at 2.44 Å [TiS₆ octahedron]", "Ti2": "6 S (3 at 2.43 and 3 at 2.45 Å) and 1 Co at 2.88 Å [TiS₆ octahedron]", "S": "1 Co at 2.41 Å and 3 Ti (1 at 2.43, 1 at 2.44 and 1 at 2.45 Å)"}, "shortest_distances_of_other_pairs_Å": {"Ti–Ti": 3.41}, "lowest_mixture_of_other_formulas": [{"formula": "CoTi4S8", "space_group": "C2/m", "share_of_atoms": 0.65, "formation_energy_eV_per_atom": -1.432, "structure_is_from": "the Materials Project"}, {"formula": "CoTi2S4", "space_group": "C2/m", "share_of_atoms": 0.35, "formation_energy_eV_per_atom": -1.343, "structure_is_from": "the Materials Project"}], "energy_above_that_mixture_meV_per_atom": -5}, "measured": ["Measured on Co0.3333TiS2 (alloy): Sommerfeld coefficient 9 mJ/(K²·mol of atoms).", "Measured on Co0.3333TiS2 (alloy): band gap 0 eV (a metal, no gap).", "Measured on CoTi3S6 (phase not stated): saturation moment per atom 0.05 μB (saturation moment, per intercalated metal atom)."], "notes_on_the_results": {"notes": ["Through its 6 S, Co shares faces with 2 Ti, and corners with 12 Ti. Through its 6 S, Ti1 shares edges with 6 Ti, and corners with 6 Co. Through its 6 S, Ti2 shares a face with 1 Co, edges with 6 Ti, and corners with 3 Co.", "The formation energy is relative to ferromagnetic fcc Co (lower in r²SCAN than its usual form), ω-Ti (lower in r²SCAN than its usual form) and orthorhombic S₈.", "Another structure of this formula, one from the Materials Project in space group R-3, is level with the crystal, and has nearly the same volume.", "The relaxed crystal is itself among the listed phases, one built by analogy with a form of NiTi₃S₆.", "The magnetic order is undecided, since the lowest states are too close to rank with confidence."]}, "run_times": {"relaxation_and_ground_state": ["The learned potential PET-OMat, first guess at the structure, which DFT may not use (20 atoms): 8 s on 4 vCPUs (AMD EPYC).", "r²SCAN single point, 3 runs (20 atoms): from 13 s (108 k-points, light settings) to 16 s (32 k-points, spin-polarised) on 4 vCPUs (AMD EPYC), summing to 44 s.", "r²SCAN single point, 15 runs (spin-polarised): from 7 s (20 atoms, 108 k-points, light settings) to 86 s (40 atoms, 162 k-points) on 16 vCPUs (AMD EPYC), summing to 6.0 min.", "r²SCAN relaxation (20 atoms, 150 k-points, spin-polarised, 7 steps): 27 s on 16 vCPUs (AMD EPYC).", "r²SCAN single point, 2 runs (20 atoms, spin-polarised, light settings): 16 s (108 k-points) and 35 s (96 k-points) on 16 vCPUs (AMD EPYC).", "r²SCAN single point with band energies (40 atoms, 162 k-points, bands at 124 k-points, spin-polarised): 3.5 min on 16 vCPUs (AMD EPYC).", "Together these used 2.9 vCPU-hours."]}}